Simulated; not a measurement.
{"formula": "Mg9Ge5", "space_group": "R-3", "property": "spin–orbit splittings at the band edges", "method": {"name": "r²SCAN with spin–orbit coupling", "program": "dft", "known_error": "In our tests on 11 semiconductors with no atom heavier than tellurium, r²SCAN's split-off energies were typically 5% under the measured ones (in Carrier and Wei, arXiv:cond-mat/0403409), while its gaps are usually too narrow, and its spin splittings have had only one test against measurement (Sakano et al., arXiv:1205.3005)."}, "notes": ["The bands, and so the gap, were made self-consistent with spin–orbit coupling, with no atom moved.", "The crystal has an inversion, which with time reversal keeps every level twofold, so no band's spins are split.", "Coordinates of k are in the reciprocal axes of the conventional cell."], "caution": "The crystal's structure or ground state is in some doubt; see the notes after the results.", "structure": {"cell": {"a": 12.447, "c": 12.516}, "sites": [["Mg", "18f", 0.0755, 0.224, 0.252], ["Mg", "18f", 0.0731, 0.2357, 0.5815], ["Mg", "18f", 0.0762, 0.2349, 0.9161], ["Ge", "6c", 0, 0, 0.1429], ["Ge", "6c", 0, 0, 0.3608], ["Ge", "18f", 0.0012, 0.3373, 0.7498]], "relaxed_in": "r²SCAN", "starting_structure": "a guess, made by putting other elements into another crystal's structure, and relaxing or resizing it with learned potentials"}, "values": {"r²SCAN_gap_without_the_coupling_eV": 0.32, "r²SCAN_gap_with_the_coupling_eV": 0.31, "valence_top_at": "Γ", "conduction_bottom_at": "zone-boundary point k = (0.5, 0.5, 0)", "valence_spin_splitting_meV": 0, "valence_spin_splitting_coefficient_α_eV_Å": 0, "conduction_spin_splitting_meV": 0, "conduction_spin_splitting_coefficient_α_eV_Å": 0}, "ground_state": {"method": "r²SCAN", "program": "dft", "energy_above_hull_meV_per_atom": 68, "magnetic_order": "none"}, "notes_on_the_results": {"notes": ["Without the coupling, neither edge is a threefold level that lies clear of the other bands, so no split-off energy is given.", "The remaining notes are on the crystal's structure and ground state.", "In r²SCAN, a gap as narrow as this crystal's is often half the real one, or less."]}, "run_times": {"this_property": ["r²SCAN+SOC single point with band energies (28 atoms, 54 k-points, with a search for the band edges over many further k-points): 59 s on 16 vCPUs (Intel Xeon)."]}}